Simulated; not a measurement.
{"formula": "CrSbO5", "space_group": "C2/c", "property": "electric field gradients and quadrupole couplings", "method": {"name": "r²SCAN+U (U = 1 eV on Cr)", "program": "dft", "known_error": "In our tests on 74 crystals, none a known magnet or with a U, 83 quadrupole couplings lay typically 10% from the measured ones, but small ones can be far off, and in four salts with nearly degenerate d orbitals Fe's Mössbauer splittings were mostly 1.6 to 3 times too large."}, "notes": ["The gradients are for atoms at rest. Vzz is the tensor's principal value of largest size. A coupling is the size of eQVzz/h, for the isotope's tabulated quadrupole moment Q (Stone, IAEA, INDC(NDS)-0833, 2021). A site's number counts its element's sites in the structure's order.", "Spin–orbit coupling is left out, which can move the gradients at and beside Sb. In our tests it moved some heavy elements' by next to nothing, and Bi's in Bi₂Se₃ by over half.", "The gradients are those of the magnetic state, whose order, uneven filling of the orbitals or slight distortion can give a site a gradient or an asymmetry that the structure's symmetry forbids. Where it makes a site's atoms differ, the largest is given. An NQR line leaves out the hyperfine field of that order, which would split it.", "The remaining notes are on the crystal's structure and ground state.", "r²SCAN+U can choose the wrong magnetic order, or give one to a crystal that really has none."], "caution": "Some of these results are doubtful; see the notes after them.", "structure": {"cell": {"a": 6.821, "b": 8.603, "c": 7.157, "beta": 112.81}, "sites": [["Cr", "4e", 0, 0.3328, 0.25], ["Sb", "4a", 0, 0, 0], ["O", "4e", 0, 0.9167, 0.25], ["O", "8f", 0.0971, 0.2103, 0.1213], ["O", "8f", 0.1915, 0.4429, 0.421]], "relaxed_in": "r²SCAN+U (U = 1 eV on Cr)", "starting_structure": "a calculated one from the Open Quantum Materials Database"}, "values": {"sites": {"Cr": {"Vzz_1e21_V_per_m2": -6.26, "asymmetry": 0.89, "isotope": "53Cr", "quadrupole_coupling_size_MHz": 22.7, "highest_NQR_line_MHz": 12.8}, "Sb": {"Vzz_1e21_V_per_m2": -13.4, "asymmetry": 0.39, "Vzz_axis": "towards a neighbouring O", "isotope": "121Sb", "quadrupole_coupling_size_MHz": 176, "highest_NQR_line_MHz": 51.3}, "O1": {"Vzz_1e21_V_per_m2": 13.6, "asymmetry": 0.56, "isotope": "17O", "quadrupole_coupling_size_MHz": 8.4, "highest_NQR_line_MHz": 2.39}, "O2": {"Vzz_1e21_V_per_m2": 7.47, "asymmetry": 0.13, "isotope": "17O", "quadrupole_coupling_size_MHz": 4.62, "highest_NQR_line_MHz": 1.38}, "O3": {"Vzz_1e21_V_per_m2": 7.92, "asymmetry": 0.15, "isotope": "17O", "quadrupole_coupling_size_MHz": 4.9, "highest_NQR_line_MHz": 1.46}}}, "ground_state": {"method": "r²SCAN+U", "program": "dft", "energy_above_hull_meV_per_atom": 120, "magnetic_order": "antiferromagnetic"}, "notes_on_the_results": {"notes": ["By Löwdin's projections, Sb's p orbital along the axis of Vzz holds 0.57 electrons, and the two across it 0.56 each on average. These counts move charge from anions to cations, so they compare only between sites with like neighbours, and to about 0.03 electron. In our tests an imbalance of under 0.2 electron followed the gradient poorly.", "Where the asymmetry is near 1, Vzz's sign and axis say little.", "The remaining notes are on the crystal's structure and ground state.", "The electrons with a U may settle in several states, and this is the lowest that a search found in this cell.", "In our tests on oxides of tetravalent or pentavalent Cr, so narrow a gap in r²SCAN with a U was typically a quarter of HSE06's. So it may be several times too narrow, though the only one that we could set against measurement was too wide."]}, "run_times": {"this_property": ["r²SCAN+U single point with electric field gradients (28 atoms, 120 k-points, spin-polarised): 41 s on 16 vCPUs (AMD EPYC).", "r²SCAN+U single point (28 atoms, 120 k-points, spin-polarised): 35 s on 16 vCPUs (AMD EPYC).", "Together these used 20 vCPU-minutes."]}}